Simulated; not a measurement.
{"formula": "BaAg2GeTeSe3", "space_group": "P1", "property": "Raman spectrum", "method": {"name": "harmonic modes at Γ, from force constants by displacements in r²SCAN+rVV10, and Born charges and Raman tensors by perturbation theory in r²SCAN, with Placzek's formula for a powder's areas at 532 nm and 300 K, off resonance", "program": "The DFT code, with our own scripts for the modes, their symmetries and their areas", "known_error": "In our tests on 40 insulators, half of 110 measured Raman lines were met within 1.4%, and nine in ten within 7%."}, "notes": ["Strongest means of largest area. Widths aren't calculated, and a narrow line may stand taller.", "Only a few kinds of bond are examined in naming a mode's motion, so it may also stretch others.", "Stability away from Γ wasn't calculated.", "The values leave out spin–orbit coupling.", "The remaining notes are on the crystal's structure and ground state.", "r²SCAN+rVV10 puts Cu's and Ag's filled d levels too high, so such a compound's gap is typically 0.6 to 1.1 eV too narrow, and can close."], "caution": "Some of these results are doubtful; see the notes after them.", "values": {"lines_allowed_by_symmetry": 21, "strongest_line_cm-1": null, "strongest_line_percent_of_area": null, "strongest_line_efficiency_1e-9_per_cm_per_sr": null, "total_efficiency_1e-9_per_cm_per_sr": null, "lines": [{"frequency_cm-1": 29, "symmetry": "A", "area_percent_of_strongest": null, "kinetic_energy_and_motion": "Ag 61%, Ba 17%"}, {"frequency_cm-1": 33, "symmetry": "A", "area_percent_of_strongest": null, "kinetic_energy_and_motion": "Ag 33%, Ba 30%, Se 25%"}, {"frequency_cm-1": 40, "symmetry": "A", "area_percent_of_strongest": null, "kinetic_energy_and_motion": "Ag 64%, Se 18%, Ba 16%"}, {"frequency_cm-1": 46, "symmetry": "A", "area_percent_of_strongest": null, "kinetic_energy_and_motion": "Ag 55%, Te 15%"}, {"frequency_cm-1": 56, "symmetry": "A", "area_percent_of_strongest": null, "kinetic_energy_and_motion": "Ag 83%"}, {"frequency_cm-1": 63, "symmetry": "A", "area_percent_of_strongest": null, "kinetic_energy_and_motion": "Ag 65%"}, {"frequency_cm-1": 79, "symmetry": "A", "area_percent_of_strongest": null, "kinetic_energy_and_motion": "Ag 29%, Te 20%, Se 18%"}, {"frequency_cm-1": 85, "symmetry": "A", "area_percent_of_strongest": null, "kinetic_energy_and_motion": "Ba 41%, Se 32%, Ge 17%"}, {"frequency_cm-1": 100, "symmetry": "A", "area_percent_of_strongest": null, "kinetic_energy_and_motion": "Se 75%, Ba 17%"}, {"frequency_cm-1": 107, "symmetry": "A", "area_percent_of_strongest": null, "kinetic_energy_and_motion": "Se 50%, Ba 27%"}, {"frequency_cm-1": 109, "symmetry": "A", "area_percent_of_strongest": null, "kinetic_energy_and_motion": "Te 40%, Se 31%, Ba 26%"}, {"frequency_cm-1": 113, "symmetry": "A", "area_percent_of_strongest": null, "kinetic_energy_and_motion": "Se 52%, Te 17%"}, {"frequency_cm-1": 123, "symmetry": "A", "area_percent_of_strongest": null, "kinetic_energy_and_motion": "Se 81%"}, {"frequency_cm-1": 136, "symmetry": "A", "area_percent_of_strongest": null, "kinetic_energy_and_motion": "Se 55%, Te 32%"}, {"frequency_cm-1": 140, "symmetry": "A", "area_percent_of_strongest": null, "kinetic_energy_and_motion": "Se 58%, Te 17%, Ba 15%"}, {"frequency_cm-1": 172, "symmetry": "A", "area_percent_of_strongest": null, "kinetic_energy_and_motion": "Se 53%, Ag 45%"}, {"frequency_cm-1": 185, "symmetry": "A", "area_percent_of_strongest": null, "kinetic_energy_and_motion": "Se 61%, Te 27%"}, {"frequency_cm-1": 190, "symmetry": "A", "area_percent_of_strongest": null, "kinetic_energy_and_motion": "Se 46%, Ag 43%"}, {"frequency_cm-1": 247, "symmetry": "A", "area_percent_of_strongest": null, "kinetic_energy_and_motion": "Ge 59%, Se 29%"}, {"frequency_cm-1": 269, "symmetry": "A", "area_percent_of_strongest": null, "kinetic_energy_and_motion": "Ge 58%, Se 42%; stretches Ge–Se"}, {"frequency_cm-1": 275, "symmetry": "A", "area_percent_of_strongest": null, "kinetic_energy_and_motion": "Ge 58%, Se 42%; stretches Ge–Se"}], "optical_modes_by_where_symmetry_allows_them": {"Raman and infrared": "21A"}, "mean_electronic_permittivity": null}, "structure": {"cell": {"a": 6.522, "b": 6.582, "c": 6.675, "alpha": 112.35, "beta": 114.11, "gamma": 100.65}, "sites": [["Ag", "1a", 0, 0, 0], ["Ag", "1a", 0.379, 0.3477, 0.0063], ["Ba", "1a", 0.2007, 0.6664, 0.531], ["Ge", "1a", 0.6655, 0.1412, 0.4871], ["Te", "1a", 0.0247, 0.5168, 0.9044], ["Se", "1a", 0.3093, 0.1692, 0.486], ["Se", "1a", 0.6575, 0.1313, 0.1251], ["Se", "1a", 0.7137, 0.8003, 0.5051]], "relaxed_in": "r²SCAN+rVV10", "starting_structure": "a calculated one from the Open Quantum Materials Database"}, "ground_state": {"method": "r²SCAN+rVV10", "program": "dft", "energy_above_hull_meV_per_atom": 25, "magnetic_order": "none"}, "notes_on_the_results": {"notes": ["In r²SCAN+rVV10 the crystal has almost no gap, so any laser would be in resonance.", "In r²SCAN+rVV10 the least direct gap is only 0.17 eV, under our limit of 0.3 eV, below which the response to a field may not be converged.", "In r²SCAN+rVV10 the least direct gap is only 0.17 eV, under our limit of 0.7 eV, below which a response of third order depends strongly on the gap, and may not be converged. So the lines' areas, the permittivity and any longitudinal frequency are unsettled, and nothing that rests on them counts as a value.", "Its lines under 50 cm⁻¹ aren't counted among the strongest, in the shares or in the efficiencies. They lie close to the laser's own line, and their areas go nearly as the inverse square of an unsure frequency. As calculated, and in percent of the strongest line above 50 cm⁻¹, those areas are 6 at 29, 7 at 33, 3 at 40 and 4 at 46 cm⁻¹.", "By the unsettled areas, the line of largest area above 50 cm⁻¹, at 185 cm⁻¹ and of symmetry A, has an efficiency of 45175 × 10⁻⁹ per cm and steradian, and 55% of the area of all the transverse lines above 50 cm⁻¹. Together, they have 82300 × 10⁻⁹ per cm and steradian.", "In the vibration at 185 cm⁻¹, with the largest move of an atom taken as 0.1 Å, the first-order changes of length include +0.06 to +0.08 Å for Ge–Se (2.36 to 2.37 Å long), −0.08 to +0.04 Å for Ag–Se (2.57 to 3.01 Å long, and changing most at 2.85), +0.15 Å for Ge–Te (2.58 Å long), −0.06 to −0.03 Å for Ag–Te (2.70 to 3.05 Å long, and changing most at 2.70), −0.06 to +0.01 Å for Ba–Se (3.39 to 3.55 Å long, and changing most at 3.41) and −0.06 to +0.01 Å for Ba–Te (3.50 to 3.51 Å long).", "For the three strongest lines above 50 cm⁻¹ by the unsettled areas, the sites with at least 15% of the kinetic energy are: Te (27%), Se1 (22%), Se2 (21%) and Se3 (18%) in the A line at 185 cm⁻¹; Ag2 (51%) and Ag1 (32%) in the A line at 56 cm⁻¹; Ag1 (47%) and Ag2 (19%) in the A line at 63 cm⁻¹. An element's sites are numbered in the structure's order.", "With a least direct gap of only 0.17 eV in r²SCAN+rVV10, the Raman strengths are rough, and in our test a gap of 1.2 eV gave ZnO the wrong strongest line. They grow fast as a gap narrows, so any error in the gap shows in them, and a laser of 2.33 eV that is near the real gap, or above it, gives other strengths, by resonance.", "Polar modes are given at their transverse frequencies, with only the Raman area that is scattered within about 15 cm⁻¹ of those. Their longitudinal and oblique waves scatter at other frequencies, up to 285 cm⁻¹, and are left out of the lines, the total and the shares."]}, "run_times": {"this_property": ["r²SCAN+rVV10 finite-difference Γ-point phonons with their ground state, 2 runs (8 atoms): 5.8 min (180 k-points) and 42 min (9×9×9 k-mesh) on 16 vCPUs (Intel Xeon).", "r²SCAN DFPT permittivity and Born charges with their ground state (8 atoms, 180 k-points, further k-points of its own for the field's response): 4.5 min on 16 vCPUs (Intel Xeon).", "r²SCAN DFPT Raman tensors and χ⁽²⁾ with their ground state (8 atoms, 4×4×4 k-mesh, 7×7×7 k-mesh for the density and further k-points of its own for the field's response): 50 min on 16 vCPUs (Intel Xeon).", "Together these used 27 vCPU-hours."]}}